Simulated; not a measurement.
{"formula": "La5CrPb3", "space_group": "P-62m", "property": "relaxed structure and formation energy", "method": {"name": "r²SCAN", "program": "our DFT code", "known_error": "On magnetic metals in our tests, it missed measured formation enthalpies by 0.08 eV per atom and volumes by 2% on average. Its competing phases and elements may have used any of our builds. Put on one zero, their energies agreed within 0.13 meV per atom in nine of ten, but about one magnetic run in fifty ended in another state."}, "notes": ["The values with spin–orbit coupling rest on a further run, with no atom moved and the spins started along c. All the others leave it out. In our tests on six compounds, our DFT code and VASP differed by 0.01 eV per atom on average in the coupling's effect on the formation energy.", "The hull is built from a list of measured and predicted phases of these elements, in the same method. Most of those were relaxed by a learned potential and then loosely by DFT, which in a few left the potential's cell as it was.", "In our tests the cohesive energies of 22 transition metals missed by 0.4 eV per atom on average, and a compound carries its elements' errors in proportion.", "Without spin–orbit coupling, which lowers free atoms of Tl, Pb, Bi and Po, the cohesive energy is too high.", "The states at the Fermi level are averaged over about 0.1 eV.", "A label such as La1 counts that element's sites, in the structure's order.", "r²SCAN puts the magnetic metals Cr, Fe and Co too low in energy beside many of their compounds, so one that has been made can seem unstable, most of all where that element is among its competing phases. In our tests, the formation energies of CoSb, Co₂P, Zr₂Co, HfCo₂, FeGe, FeSi and Cr₃Si lay about 0.1 to 0.2 eV per atom above measured ones, but those of Pt's alloys with Cr or Fe (CrPt₃, FePt, FePt₃ and Fe₃Pt) lay about as far below.", "r²SCAN can give a metal moments that are too large, or that the real one lacks, and can choose the wrong order."], "values": {"formation_energy_eV_per_atom": -0.531, "energy_above_hull_meV_per_atom": 135, "cohesive_energy_eV_per_atom": 4.04, "band_gap_eV": 0.0, "states_at_fermi_level_per_eV_per_atom": 0.72, "unenhanced_sommerfeld_coefficient_mJ_per_K2_per_mol_of_atoms": 1.7, "density_g_per_cm3": 7.76, "volume_Å3_per_atom": 32.53, "magnetic_order": "antiferromagnetic", "kind_of_order_is_decided_in_this_method": true, "net_moment_μB_per_formula_unit": 0.0, "formation_energy_with_spin_orbit_eV_per_atom": -0.55, "band_gap_with_spin_orbit_eV": 0.0, "states_at_fermi_level_with_spin_orbit_per_eV_per_atom": 0.73, "dimensions_of_bonding": 3, "is_polar": false, "nearest_neighbours_Å": {"Cr–Cr": 2.59, "La–Cr": 3.18, "La–La": 3.25, "La–Pb": 3.28}, "neighbours": {"La1": "5 Pb (2 at 3.35, 1 at 3.51 and 2 at 3.63 Å), 2 Cr at 3.36 Å and 4 La at 4.05 Å", "La2": "2 Cr at 3.18 Å, 5 Pb (2 at 3.28, 1 at 3.38 and 2 at 3.60 Å) and 4 La at 3.95 Å", "La3": "8 La (1 at 3.25 and 7 at 3.72 to 4.05 Å) and 6 Pb (3 at 3.47 and 3 at 3.66 Å)", "Cr": "1 Cr at 2.59 Å and 6 La (3 at 3.18 and 3 at 3.36 Å)", "Pb1": "9 La at 3.35 to 3.60 Å", "Pb2": "9 La at 3.28 to 3.66 Å"}, "shortest_distances_of_other_pairs_Å": {"Cr–Pb": 3.79}, "lowest_mixture_of_other_formulas": [{"formula": "La2Pb", "space_group": "I4/mmm", "share_of_atoms": 0.5, "formation_energy_eV_per_atom": -0.672, "structure_is_by_analogy": true}, {"formula": "La4Pb3", "space_group": "I-43d", "share_of_atoms": 0.389, "formation_energy_eV_per_atom": -0.848, "structure_is_from": "the Materials Project"}, {"formula": "Cr", "share_of_atoms": 0.111}], "energy_above_that_mixture_meV_per_atom": 135}, "structure": {"cell": {"a": 9.848, "c": 6.972}, "sites": [["La", "3f", 0.258, 0, 0], ["La", "3g", 0.705, 0, 0.5], ["La", "4h", "1/3", "2/3", 0.2332], ["Cr", "2e", 0, 0, 0.3142], ["Pb", "3f", 0.6149, 0, 0], ["Pb", "3g", 0.3618, 0, 0.5]], "relaxed_in": "r²SCAN", "before_relaxation": {"source": "a calculated one from the Materials Project", "space_group": "P6_3/mcm", "cell": {"a": 9.865, "c": 6.99}, "sites": [["La", "4d", "1/3", "2/3", 0], ["La", "6g", 0.2503, 0, 0.25], ["Cr", "2b", 0, 0, 0], ["Pb", "6g", 0.6043, 0, 0.25]]}}, "notes_on_the_results": {"notes": ["DFT reaches this structure both by itself and after a learned potential has taken the relaxation's first steps. No distortion of lower symmetry was looked for, except any that an order of spins or orbitals brings, so the crystal may be unstable against one.", "The crystal's relaxation began in space group P6_3/mcm with 18 atoms in the primitive cell, and didn't keep that symmetry.", "The formation energy is relative to double hcp La, antiferromagnetic bcc Cr and fcc Pb.", "Another structure of this formula, one from the Materials Project in space group P6_3/mcm, lies 12 meV per atom above the crystal.", "Against the structure on which the magnetic orders were first compared, the lowest one's relaxation shifts atoms by up to 0.44 Å."]}, "run_times": {"relaxation_and_ground_state": ["Our DFT code, r²SCAN single point, 3 runs (18 atoms, spin-polarised): from 63 s (72 k-points, light settings) to 81 s (36 k-points) on 4 vCPUs (AMD EPYC), summing to 3.7 min.", "Our DFT code, r²SCAN single point, 17 runs (spin-polarised): from 13 s (18 atoms, 80 k-points, light settings) to 99 s (72 atoms, 20 k-points, light settings) on 16 vCPUs (AMD EPYC), summing to 13 min.", "Our DFT code, r²SCAN relaxation, 5 runs (spin-polarised): from 40 s (18 atoms, 36 k-points, 6 steps) to 98 s (36 atoms, 48 k-points, 5 steps) on 16 vCPUs (AMD EPYC), summing to 5.6 min.", "Our DFT code, r²SCAN single point with band energies (36 atoms, 100 k-points, bands at 48 k-points, spin-polarised): 3.6 min on 16 vCPUs (AMD EPYC).", "Our DFT code, r²SCAN single point with density of states (36 atoms, 3×3×3 k-mesh, 6×6×6 k-mesh for the density of states, spin-polarised): 88 s on 16 vCPUs (AMD EPYC).", "Our DFT code, r²SCAN+SOC single point with density of states (36 atoms, 3×3×3 k-mesh, 6×6×6 k-mesh for the density of states): 6.0 min on 16 vCPUs (AMD EPYC).", "Together these used 8.2 vCPU-hours."]}}